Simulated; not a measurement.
{"stack_from_the_bottom_up": "Cu(111) | one sheet of graphene | Ru(0001)", "subject": "The electrical resistance and the adhesion of a thin crystalline layer between two conductors, as at the floor of a via in a chip's wiring.", "series": ["Cu(111) | one sheet of graphene | another conductor (what changes is that conductor, and with it the match of the lattices)", "Ru(0001) | one sheet of graphene | another conductor (what changes is that conductor, and with it the match of the lattices)", "Liners between Cu(111) and Ru(0001) (what changes is the liner, which is one sheet, a film of about 1 nm, or a few such films)"], "method": {"structure": "Plane-wave PAW r²SCAN+rVV10 in our DFT code, at 0 K, with a smooth cutoff centred on 450 eV and no spin–orbit coupling. The slab has 177 atoms and 85 Å², with vacuum beyond it and a dipole correction. Its crystals share one plane lattice, at which each bulk was relaxed along the normal. Each lead's outer planes keep that bulk's spacing, and the upper ones move as one block. The rest was relaxed with 12 k-points in the plane and 0.2 eV of Gaussian smearing, without spin.", "search": "The learned potentials PET-MAD-XS and PET-MAD proposed forms, in 360 relaxations and short anneals. Those varied each crystal's translation and twin, and the number of each lead's atoms at its face (by whole formula units), which come from or go to its bulk. 2 of 2 independent searches ended within 0.01 J/m² of PET-MAD's lowest. r²SCAN+rVV10 relaxed 7 forms, and the lowest that kept both leads' crystals whole is given. The faces, their terminations and orientation, and the repeat were chosen, and not searched. The interfaces were kept sharp, so mixing and reaction weren't tried.", "resistance": "Landauer transmission at zero bias between two semi-infinite perfect crystals, from plane-wave PAW DFT in our DFT code, in r²SCAN, PBEsol and LAK (the meta-GGA of Lebeda, Aschebrock and Kümmel), all on one structure. The junction's potential comes from a slab of 335 atoms, with about 15 Å or more of each crystal, k-points that span 38 Å or more, a Gaussian smearing of 0.1 eV and no search for lower electronic states. Each crystal's potential comes from a bulk run of its own. The plane waves fade out smoothly around 450 eV in r²SCAN, 390 eV in PBEsol and 570 eV in LAK. The conductance per area, G, is averaged over the electrons' energies at 300 K, with the atoms at rest, and is summed over 74 inequivalent k-points in r²SCAN, on a fixed mesh of 12×12. With G₁ and G₂ the perfect crystals' ballistic conductances, the specific resistance is 1/G − (1/G₁ + 1/G₂)/2, a formula that takes the arriving electrons' directions to be randomised. 1 fΩ m² is 10⁻¹⁵ Ω m².", "adhesion": "The work of adhesion parts two materials. A bare lead is left with a perfect, pure face, for which any atoms come from or go to its bulk, and a film stays on its other side. Each half keeps the stack's plane lattice, and was shaken and relaxed by r²SCAN+rVV10, with no search for reconstructions. The energies are single points with 22 k-points and 0.15 eV of smearing, extrapolated to none, each with a search for lower electronic states, which tries other magnetic orders in r²SCAN+rVV10 only. rev-vdW-DF2 and vdW-DF-cx use r²SCAN+rVV10's structures, scaled evenly to their own mean volume of the two leads."}, "checks_and_errors": {"resistance": "This method missed its lab check. On sharp joins of 27 pairs of elemental metals, the main method differed from the resistances measured in cold, mostly sputtered multilayers by a factor of 1.8 on average, with 16 too high, and several off by over threefold. A magnet counted by a quarter of the sum of its two spins' resistances. Without the 4 pairs that mix most in those samples the mean factor was 1.6. Where two pairs' measurements differ by over 75%, it ordered them rightly 83% of the time. Through a layer of h-BN it was many orders of magnitude under the one measurement, whose transferred sheet may not have been in clean contact. We found no usable measurement for a conducting liner, a residue or a compound's join. As a second code, SIESTA with TBtrans repeated 88 of our smaller junctions in PBEsol, on the same structures and by the same formula. Of those, 53 had a liner or residue, and 81 were drawn at random. It gave no result on 2 more. It hadn't finished 2 more. Our DFT code's whole resistance differed from SIESTA's by a median 1.9%, and by at most 17%.", "adhesion": "Works of adhesion missed our lab check, on 12 similar pairs, nearly all with Cu. Clean cells at 0 K differed from the measurements, most of which were made hot, by 99% of their size on average (10 too high).", "our_tests_of_these_stacks": "In 12 stacks, longer leads with refined k-points moved the resistance by under 4%, but by 9% through graphene. In eight, denser k-points moved the work by under 1%. Relaxing 4 Å more of each lead moved the work by up to 3%, and the resistance by up to 4% in six joins and by 5, 9 and 21% through three crystalline films. In 11 such stacks drawn at random, a search of twice the effort from another seed found a form over 0.01 J/m² lower once, by 0.08 J/m². The match matters more: Mo(001) | TiN(001) | Mo(001) had about three times the resistance and twice the adhesion with Mo[100] along TiN[110], atom for atom, as with their cube axes aligned, at 8:9 cells.", "limits": "The film has no vacancies or grain boundaries, and its atoms are at rest, so it lacks a real film's own resistivity, and its resistance needn't rise with its thickness. A real liner is often amorphous, off its formula or oxidised. A small repeat has no widely spaced misfit dislocations, and fixes the crystals' orientation and strain."}, "layers_in_r²SCAN+rVV10": {"lower Cu": {"crystal": "fcc", "surface_cells": 16, "principal_strains_in_the_plane_percent": [-1.7, -1.7], "strain_along_the_normal_percent": 1.2}, "graphene": {"crystal": "graphene", "surface_cells": 16, "principal_strains_in_the_plane_percent": [0.8, 0.8], "height_from_its_lowest_atom_to_its_highest_A": 0.68, "mean_and_largest_distance_of_an_atom_from_its_crystal's_site_A": [0.18, 0.49], "least_angle_between_its_closest_rows_(zigzag_in_the_sheet)_and_those_of_the_crystal_below_deg": 0}, "upper Ru": {"crystal": "hcp", "surface_cells": 13, "principal_strains_in_the_plane_percent": [1.8, 1.8], "strain_along_the_normal_percent": -1.0, "least_angle_between_its_closest_rows_(zigzag_in_the_sheet)_and_those_of_the_crystal_below_deg": 14}, "atoms_added_to_the_lower_and_the_upper_lead's_perfect_face": [0, 0]}, "resistance": {"by_method": {"r²SCAN": {"specific_resistance_fOhm_m2": 3.9, "conductance_per_fOhm_m2": 0.2154, "perfect_crystal's_ballistic_conductance_per_fOhm_m2": {"lower Cu": 1.13, "upper Ru": 1.67}, "percent_of_channels_reflected": {"lower Cu": 80.9, "upper Ru": 87.1}, "percent_that_must_reflect_for_want_of_a_channel_at_the_same_wavevector_of_this_cell": {"lower Cu": 0.0, "upper Ru": 33.0}, "change_in_the_resistance_on_every_other_k_point_percent": 2.9}, "PBEsol": {"specific_resistance_fOhm_m2": 3.36, "conductance_per_fOhm_m2": 0.2437, "perfect_crystal's_ballistic_conductance_per_fOhm_m2": {"lower Cu": 1.13, "upper Ru": 1.66}, "percent_of_channels_reflected": {"lower Cu": 78.4, "upper Ru": 85.4}, "percent_that_must_reflect_for_want_of_a_channel_at_the_same_wavevector_of_this_cell": {"lower Cu": 0.0, "upper Ru": 32.0}, "change_in_the_resistance_on_every_other_k_point_percent": 3.2}, "LAK": {"specific_resistance_fOhm_m2": 4.45, "conductance_per_fOhm_m2": 0.1925, "perfect_crystal's_ballistic_conductance_per_fOhm_m2": {"lower Cu": 1.12, "upper Ru": 1.68}, "percent_of_channels_reflected": {"lower Cu": 82.9, "upper Ru": 88.5}, "percent_that_must_reflect_for_want_of_a_channel_at_the_same_wavevector_of_this_cell": {"lower Cu": 0.0, "upper Ru": 33.0}, "change_in_the_resistance_on_every_other_k_point_percent": 3.0}}, "range_across_methods_as_percent_of_their_mean": 28.0, "what_it_adds_to_a_via_of_10_by_10_nm_in_r²SCAN_ohm": 39.0}, "adhesion": {"lower Cu | graphene": {"work_of_adhesion_J_m2": {"r²SCAN+rVV10": 0.69, "rev-vdW-DF2": 0.54, "vdW-DF-cx": 0.65}, "work_functions_of_the_parted_faces_in_r²SCAN+rVV10_eV": {"lower half": 5.02, "upper half": 3.67}}, "graphene | upper Ru": {"work_of_adhesion_J_m2": {"r²SCAN+rVV10": 1.07, "rev-vdW-DF2": 0.97, "vdW-DF-cx": 1.25}, "work_functions_of_the_parted_faces_in_r²SCAN+rVV10_eV": {"lower half": 4.14, "upper half": 4.98}}}, "other_low_forms": [{"r²SCAN+rVV10_energy_over_the_given_form_J_m2": 0.011, "r²SCAN_specific_resistance_fOhm_m2": 4.39}], "with_copper_for_comparison": {"Cu(111) | one sheet of graphene | Cu(111)": {"specific_resistance_fOhm_m2": {"r²SCAN": 21.9, "PBEsol": 17.9, "LAK": 26.0}, "work_of_adhesion_J_m2": {"r²SCAN+rVV10": 0.52, "rev-vdW-DF2": 0.4, "vdW-DF-cx": 0.48}}}, "bonds_and_charges_in_r²SCAN+rVV10": {"lower Cu | graphene": {"spacing_of_the_two_first_layers_A": 2.99, "their_ranges_of_heights_A": [0.07, 0.68], "pairs_of_the_two_materials": {"Cu-C": {"shortest_A": 2.55}}, "atoms_at_the_interface": {"lower Cu": {"Cu": {"atoms": 16, "mean_bader_charge_e": -0.01}}, "graphene": {"C": {"atoms": 32, "mean_bader_charge_e": -0.06}}}}, "graphene | upper Ru": {"spacing_of_the_two_first_layers_A": 2.37, "their_ranges_of_heights_A": [0.68, 0.07], "pairs_of_the_two_materials": {"C-Ru": {"shortest_A": 2.21, "within_2.65_A": {"per_nm2": 22.4, "mean_A": 2.39}}}, "atoms_at_the_interface": {"graphene": {"C": {"atoms": 32, "mean_bader_charge_e": -0.06}}, "upper Ru": {"Ru": {"atoms": 13, "mean_bader_charge_e": 0.09}}}}, "the leads' deeper relaxed planes": {"lower Cu": {"Cu": {"atoms": 32, "mean_bader_charge_e": 0.01}}, "upper Ru": {"Ru": {"atoms": 26, "mean_bader_charge_e": 0.02}}}, "net_bader_charge_e_per_nm2": {"lower Cu": 0.3, "graphene": -2.3, "upper Ru": 2.0}}, "structure": {"about": "The relaxed slab. Its first 32 atoms and its next 26 are perfect crystal, which the lower and the upper lead continue.", "cell_A": [[9.897, 0.0, 0.0], [-4.9485, 8.571, 0.0], [0.0, 0.0, 36.0]], "atoms_A": [["Cu", 4.948, 2.857, 8.58], ["Cu", 3.711, 5.0, 8.58], ["Cu", 2.474, 7.143, 8.58], ["Cu", 6.186, 0.714, 8.58], ["Cu", 7.423, 2.857, 8.58], ["Cu", 6.186, 5.0, 8.58], ["Cu", 4.948, 7.143, 8.58], ["Cu", 8.66, 0.714, 8.58], ["Cu", 0.0, 2.857, 8.58], ["Cu", -1.237, 5.0, 8.58], ["Cu", -2.474, 7.143, 8.58], ["Cu", 1.237, 0.714, 8.58], ["Cu", 2.474, 2.857, 8.58], ["Cu", 1.237, 5.0, 8.58], ["Cu", 0.0, 7.143, 8.58], ["Cu", 3.711, 0.714, 8.58], ["Cu", 3.711, 3.571, 6.5], ["Cu", 2.474, 5.714, 6.5], ["Cu", 1.237, 7.857, 6.5], ["Cu", 4.948, 1.428, 6.5], ["Cu", 6.186, 3.571, 6.5], ["Cu", 4.948, 5.714, 6.5], ["Cu", 3.711, 7.857, 6.5], ["Cu", 7.423, 1.428, 6.5], ["Cu", -1.237, 3.571, 6.5], ["Cu", -2.474, 5.714, 6.5], ["Cu", -3.711, 7.857, 6.5], ["Cu", 0.0, 1.428, 6.5], ["Cu", 1.237, 3.571, 6.5], ["Cu", 0.0, 5.714, 6.5], ["Cu", -1.237, 7.857, 6.5], ["Cu", 2.474, 1.428, 6.5], ["Ru", 8.571, 1.769, 26.413], ["Ru", 1.339, 1.109, 26.413], ["Ru", 4.003, 0.45, 26.413], ["Ru", 1.72, 8.362, 26.413], ["Ru", 4.384, 7.702, 26.413], ["Ru", -2.848, 7.043, 26.413], ["Ru", -0.184, 6.384, 26.413], ["Ru", 2.481, 5.724, 26.413], ["Ru", 5.145, 5.065, 26.413], ["Ru", -2.087, 4.406, 26.413], ["Ru", 0.578, 3.747, 26.413], ["Ru", 3.242, 3.087, 26.413], ["Ru", 5.907, 2.428, 26.413], ["Ru", 0.197, 2.208, 28.518], ["Ru", 2.861, 1.549, 28.518], ["Ru", 5.526, 0.89, 28.518], ["Ru", 8.191, 0.23, 28.518], ["Ru", -3.99, 8.142, 28.518], ["Ru", -1.326, 7.483, 28.518], ["Ru", 1.339, 6.823, 28.518], ["Ru", 4.003, 6.164, 28.518], ["Ru", 6.668, 5.505, 28.518], ["Ru", -0.564, 4.845, 28.518], ["Ru", 2.1, 4.186, 28.518], ["Ru", 4.765, 3.527, 28.518], ["Ru", 7.429, 2.867, 28.518], ["Cu", 8.647, 0.712, 14.774], ["Cu", 7.422, 2.856, 14.783], ["Cu", 6.183, 4.99, 14.777], ["Cu", 4.929, 7.128, 14.791], ["Cu", 1.221, 0.723, 14.843], ["Cu", -0.006, 2.862, 14.776], ["Cu", -1.23, 4.988, 14.774], ["Cu", -2.475, 7.123, 14.845], ["Cu", 3.727, 0.722, 14.843], ["Cu", 2.472, 2.88, 14.791], ["Cu", 1.24, 5.0, 14.778], ["Cu", 0.022, 7.131, 14.791], ["Cu", 6.194, 0.715, 14.777], ["Cu", 4.954, 2.867, 14.773], ["Cu", 3.708, 5.0, 14.779], ["Cu", 2.474, 7.138, 14.778], ["Cu", 7.422, 1.422, 12.712], ["Cu", 6.187, 3.564, 12.712], ["Cu", 4.948, 5.707, 12.719], ["Cu", 3.712, 7.848, 12.719], ["Cu", 0.006, 1.417, 12.734], ["Cu", -1.237, 3.562, 12.712], ["Cu", -2.474, 5.714, 12.734], ["Cu", -3.708, 7.851, 12.766], ["Cu", 2.474, 1.417, 12.766], ["Cu", 1.237, 3.563, 12.719], ["Cu", 0.0, 5.708, 12.719], ["Cu", -1.241, 7.851, 12.766], ["Cu", 4.942, 1.417, 12.734], ["Cu", 3.709, 3.563, 12.719], ["Cu", 2.474, 5.706, 12.714], ["Cu", 1.237, 7.849, 12.719], ["Cu", 6.182, 2.139, 10.651], ["Cu", 4.948, 4.283, 10.649], ["Cu", 3.712, 6.426, 10.649], ["Cu", 7.423, -0.003, 10.649], ["Cu", -1.234, 2.138, 10.65], ["Cu", -2.474, 4.287, 10.65], ["Cu", -3.71, 6.431, 10.66], ["Cu", 0.004, -0.004, 10.66], ["Cu", 1.24, 2.136, 10.66], ["Cu", 0.0, 4.284, 10.649], ["Cu", -1.238, 6.431, 10.66], ["Cu", 2.474, -0.002, 10.672], ["Cu", 3.708, 2.137, 10.659], ["Cu", 2.474, 4.282, 10.649], ["Cu", 1.236, 6.427, 10.649], ["Cu", 4.944, -0.003, 10.66], ["C", -2.47, 4.307, 17.927], ["C", -0.001, 4.298, 17.954], ["C", 2.465, 4.274, 17.955], ["C", 4.951, 4.286, 17.956], ["C", 6.177, 2.144, 17.932], ["C", -1.221, 2.144, 17.929], ["C", 1.237, 2.136, 17.605], ["C", 3.692, 2.136, 17.664], ["C", 4.942, 0.019, 17.605], ["C", 7.434, 0.01, 17.958], ["C", 0.028, -0.006, 17.661], ["C", 2.478, 0.007, 17.297], ["C", -1.233, 6.463, 17.657], ["C", 1.231, 6.457, 17.953], ["C", 3.739, 6.434, 17.955], ["C", -3.693, 6.439, 17.604], ["C", 7.427, 2.865, 17.981], ["C", 0.017, 2.842, 17.891], ["C", 2.465, 2.847, 17.688], ["C", 4.928, 2.858, 17.899], ["C", 6.163, 0.722, 17.893], ["C", 8.682, 0.704, 17.898], ["C", 1.237, 0.718, 17.401], ["C", 3.714, 0.728, 17.402], ["C", -0.005, 7.171, 17.684], ["C", 2.481, 7.151, 17.965], ["C", 4.974, 7.148, 17.686], ["C", -2.464, 7.148, 17.397], ["C", -1.227, 5.032, 17.894], ["C", 1.238, 5.01, 17.962], ["C", 3.714, 5.004, 17.964], ["C", 6.204, 5.03, 17.889], ["Ru", 0.208, 2.236, 20.145], ["Ru", 2.884, 1.554, 20.154], ["Ru", 5.546, 0.867, 20.145], ["Ru", 8.206, 0.244, 20.12], ["Ru", -4.002, 8.157, 20.155], ["Ru", -1.33, 7.463, 20.155], ["Ru", 1.322, 6.792, 20.173], ["Ru", 3.987, 6.196, 20.174], ["Ru", 6.64, 5.499, 20.145], ["Ru", -0.581, 4.849, 20.121], ["Ru", 2.137, 4.185, 20.175], ["Ru", 4.771, 3.509, 20.12], ["Ru", 7.43, 2.868, 20.189], ["Ru", 8.581, 1.764, 22.188], ["Ru", 1.345, 1.108, 22.167], ["Ru", 4.001, 0.448, 22.167], ["Ru", 1.718, 8.36, 22.194], ["Ru", 4.389, 7.712, 22.196], ["Ru", -2.847, 7.048, 22.167], ["Ru", -0.19, 6.382, 22.196], ["Ru", 2.482, 5.725, 22.212], ["Ru", 5.147, 5.07, 22.194], ["Ru", -2.085, 4.417, 22.188], ["Ru", 0.583, 3.745, 22.194], ["Ru", 3.249, 3.081, 22.196], ["Ru", 5.899, 2.424, 22.188], ["Ru", 0.199, 2.206, 24.308], ["Ru", 2.863, 1.546, 24.309], ["Ru", 5.526, 0.891, 24.308], ["Ru", 8.189, 0.233, 24.305], ["Ru", -3.986, 8.143, 24.309], ["Ru", -1.327, 7.484, 24.309], ["Ru", 1.339, 6.826, 24.314], ["Ru", 4.008, 6.163, 24.313], ["Ru", 6.671, 5.506, 24.307], ["Ru", -0.564, 4.842, 24.304], ["Ru", 2.099, 4.184, 24.314], ["Ru", 4.77, 3.528, 24.304], ["Ru", 7.431, 2.867, 24.31]]}, "run_times": ["r²SCAN+rVV10 relaxation of a bulk crystal, in our DFT code, 3 runs (1 to 4 atoms): 6 to 8 s each on 8 vCPUs (AMD EPYC).", "r²SCAN+rVV10 relaxation of the bulk crystals on their common plane lattice, in our DFT code (1 atoms): 26 s on 16 vCPUs (Intel Xeon).", "search for the stack's forms with the learned potentials PET-MAD-XS and PET-MAD, 2 runs (177 atoms): 1,402 to 2,059 s each on 16 vCPUs (AMD EPYC).", "r²SCAN+rVV10 relaxation of the stack, in our DFT code, 7 runs (175 to 177 atoms): 1,056 to 2,970 s each on 32 vCPUs (AMD EPYC, Intel Xeon).", "r²SCAN+rVV10 single point of a strained bulk crystal, in our DFT code, 2 runs (1 to 2 atoms): 17 to 26 s each on 16 vCPUs (Intel Xeon).", "r²SCAN+rVV10 single point, in our DFT code, 3 runs (112 to 177 atoms): 708 to 2,364 s each on 32 vCPUs (AMD EPYC).", "r²SCAN+rVV10 relaxation of one of the parted halves, in our DFT code, 3 runs (65 to 97 atoms): 79 to 2,518 s each on 16 vCPUs (AMD EPYC, Intel Xeon).", "r²SCAN+rVV10 single point, in our DFT code, 3 runs (65 to 97 atoms): 1,949 to 2,776 s each on 16 vCPUs (Intel Xeon, Intel Xeon 6975P-C).", "rev-vdW-DF2 relaxation of a bulk crystal, in our DFT code (1 atoms): 7 s on 8 vCPUs (AMD EPYC).", "rev-vdW-DF2 relaxation of a bulk crystal, in our DFT code (2 atoms): 6 s on 16 vCPUs (AMD EPYC).", "rev-vdW-DF2 single point, in our DFT code, 3 runs (65 to 97 atoms): 487 to 1,339 s each on 16 vCPUs (Intel Xeon, Intel Xeon 6975P-C).", "vdW-DF-cx relaxation of a bulk crystal, in our DFT code (1 atoms): 5 s on 8 vCPUs (AMD EPYC).", "vdW-DF-cx relaxation of a bulk crystal, in our DFT code (2 atoms): 7 s on 16 vCPUs (AMD EPYC).", "vdW-DF-cx single point, in our DFT code, 3 runs (65 to 97 atoms): 516 to 1,896 s each on 16 vCPUs (AMD EPYC, Intel Xeon).", "rev-vdW-DF2 single point, in our DFT code (177 atoms): 1,085 s on 32 vCPUs (AMD EPYC).", "vdW-DF-cx single point, in our DFT code (177 atoms): 1,497 s on 32 vCPUs (AMD EPYC).", "r²SCAN+rVV10 relaxation of one of the parted halves, in our DFT code (112 atoms): 840 s on 32 vCPUs (AMD EPYC).", "rev-vdW-DF2 single point, in our DFT code (112 atoms): 31 s on one H100.", "vdW-DF-cx single point, in our DFT code (112 atoms): 29 s on one H100.", "r²SCAN transmission in our DFT code, 2 runs (335 atoms): 208 to 210 s each on one H100.", "PBEsol transmission in our DFT code (335 atoms): 176 s on one H100.", "LAK transmission in our DFT code (335 atoms): 334 s on one H100."]}